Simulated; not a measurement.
{"formula": "TlInBrCl", "space_group": "R3m", "property": "relaxed structure and formation energy", "method": {"name": "r²SCAN+rVV10", "program": "our DFT code"}, "notes": ["A learned potential took the relaxation's first steps, and DFT finished it. No distortion of lower symmetry was looked for, except any that an order of spins or orbitals brings, so the crystal may be unstable against one.", "The values with spin–orbit coupling rest on a further run, with no atom moved. All the others leave it out. In our tests on six compounds, our DFT code and VASP differed by 0.01 eV per atom on average in the coupling's effect on the formation energy.", "The hull is built from a list of measured and predicted phases of these elements, in the same method. Most of those were relaxed by a learned potential and then loosely by DFT, which in a few left the potential's cell as it was.", "Without spin–orbit coupling, which lowers free atoms of Tl, Pb, Bi and Po, the cohesive energy is too high.", "The formation energy is relative to hcp Tl, fcc In, solid Br₂ and Cl₂ molecules.", "Our list of phases has no other structure of this formula, so none was compared.", "Without spin–orbit coupling, the gap in r²SCAN+rVV10 of a halide of Tl or Pb is typically about 10% too narrow.", "With spin–orbit coupling a gap in r²SCAN+rVV10 is usually too narrow, so it needn't be nearer the real one than the gap without."], "values": {"formation_energy_eV_per_atom": -0.906, "energy_above_hull_meV_per_atom": 83, "cohesive_energy_eV_per_atom": 2.85, "band_gap_eV": 1.78, "gap_is_direct": false, "least_direct_gap_eV": 1.96, "density_g_per_cm3": 5.43, "volume_Å3_per_atom": 33.23, "magnetic_order": "none", "formation_energy_with_spin_orbit_eV_per_atom": -0.859, "band_gap_with_spin_orbit_eV": 1.64, "least_direct_gap_with_spin_orbit_eV": 1.85, "dimensions_of_bonding": 3, "is_polar": true, "nearest_neighbours_Å": {"In–Cl": 3.17, "Tl–Cl": 3.19, "In–Br": 3.26}, "neighbours": {"Tl": "3 Cl at 3.19 Å and 3 Br at 3.29 Å [TlCl₃Br₃ trigonal prism]", "In": "3 Cl at 3.17 Å and 3 Br at 3.26 Å [InCl₃Br₃ octahedron, angles 84 to 94°]", "Br": "3 In at 3.26 Å and 3 Tl at 3.29 Å", "Cl": "3 In at 3.17 Å and 3 Tl at 3.19 Å"}, "shortest_distances_of_other_pairs_Å": {"Tl–In": 3.88}, "lowest_mixture_of_other_formulas": [{"formula": "Tl3InCl6", "space_group": "P4_2/m", "share_of_atoms": 0.417, "formation_energy_eV_per_atom": -1.358, "structure_is_by_analogy": true}, {"formula": "InBr", "space_group": "Cmcm", "share_of_atoms": 0.25, "formation_energy_eV_per_atom": -0.741, "structure_is_from": "the Materials Project"}, {"formula": "TlBr", "space_group": "Pm-3m", "share_of_atoms": 0.25, "formation_energy_eV_per_atom": -0.954, "structure_is_from": "the Materials Project"}, {"formula": "In", "share_of_atoms": 0.083}], "energy_above_that_mixture_meV_per_atom": 83}, "structure": {"cell": {"a": 4.361, "c": 24.214}, "sites": [["Tl", "3a", 0, 0, 0], ["In", "3a", 0, 0, 0.1603], ["Br", "3a", 0, 0, 0.5791], ["Cl", "3a", 0, 0, 0.7477]], "relaxed_in": "r²SCAN+rVV10", "before_relaxation": {"source": "a calculated one from the Alexandria database", "space_group": "R3m", "cell": {"a": 4.525, "c": 24.091}, "sites": [["Tl", "3a", 0, 0, 0], ["In", "3a", 0, 0, 0.1606], ["Br", "3a", 0, 0, 0.5792], ["Cl", "3a", 0, 0, 0.7486]]}}, "notes_on_the_results": {"notes": ["Through its 3 Br and 3 Cl, Tl shares a face with 1 In, edges with 6 Tl and 3 In, and corners with 9 In. Through its 3 Br and 3 Cl, In shares a face with 1 Tl, edges with 3 Tl and 6 In, and corners with 9 Tl.", "No moments survive from a start with parallel spins.", "The band gap is indirect, from Γ to the zone-boundary point k = (0.5, 0, 0.5). The least direct gap lies at Γ. Here k is in the reciprocal axes of the conventional cell."], "on_the_method": {"known_error": "On compounds with a large volume per atom in our tests, it missed measured formation enthalpies by 0.06 eV per atom and volumes by 1.7% on average. Its competing phases and elements may have used any of our builds. Put on one zero, their energies agreed within 0.13 meV per atom in nine of ten, but about one magnetic run in fifty ended in another state."}}, "run_times": {"relaxation_and_ground_state": ["The learned potential PET-MAD, first guess at the structure, which DFT may not use (4 atoms): 12 s on 4 vCPUs (AMD EPYC).", "Our DFT code, r²SCAN+rVV10 single point, 2 runs (4 atoms): 8 s (64 k-points, spin-polarised) and 11 s (49 k-points) on 4 vCPUs (Intel Xeon).", "Our DFT code, r²SCAN+rVV10 relaxation, 2 runs (4 atoms): 18 s (64 k-points, 8 steps) and 22 s (338 k-points, 3 steps) on 4 vCPUs (Intel Xeon).", "Our DFT code, r²SCAN+rVV10 single point with band energies, 2 runs (4 atoms, 81 k-points): 7 s (bands at 8 k-points) and 22 s (bands at 51 k-points) on 4 vCPUs (Intel Xeon).", "Our DFT code, r²SCAN+rVV10+SOC single point with band energies (4 atoms, 49 k-points, bands at 9 k-points): 20 s on 4 vCPUs (Intel Xeon).", "Our DFT code, r²SCAN+rVV10+SOC single point with band energies (4 atoms, 49 k-points, with a search for the band edges over many further k-points): 17 s on 16 vCPUs (AMD EPYC).", "Together these used 13 vCPU-minutes."]}}